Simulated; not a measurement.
{"formula": "CsGeI3", "space_group": "R3m", "property": "refractive index and optical absorption", "method": {"name": "r²SCAN+rVV10 by independent particles, moved to HSE06's gap, without excitons, local fields, phonons or spin–orbit coupling", "program": "dft", "known_error": "In our tests on 54 crystals with direct gaps over 1.2 eV, it missed the refractive index measured below the gap by 3% on average, while Abbe numbers were about a quarter too high, and absorption near the edge was often only half the measured."}, "notes": ["If p, d or f levels of I form a band edge, spin–orbit coupling mixes them, which can shrink the spread between polarisations.", "The onsets share the error of HSE06's gap. In our tests on 31 oxides and halides of Zn, Cd, Ga, In, Ge, Sn or Sb, HSE06's gap was nearly always narrower than the measured one, by 0.55 eV on average.", "If this is a halide perovskite, its gap with the coupling is far too narrow: in our tests by 0.5 eV with germanium, and in static cubic cells by 1.1 to 2.1 with tin and 1.5 with lead.", "Coordinates of k are in the reciprocal axes of the conventional cell."], "caution": "Some of these results are doubtful; see the notes after them.", "values": {"refractive_index_at_long_wavelengths": 2.61, "electronic_permittivity": 6.83, "refractive_index_at_589_nm": 3.18, "refractive_index_at_589_nm_by_polarisation": {"across c": 3.21, "along c": 3.13}, "birefringence_at_long_wavelengths": 0.018, "birefringence_at_589_nm": 0.087, "abbe_number": null, "onset_of_direct_absorption_at_1_per_μm_eV": 1.19, "onset_above_band_gap_eV": 0.11, "onset_of_direct_absorption_at_10_per_μm_eV": 2.0, "direct_absorption_at_589_nm_per_μm": 13, "efficiency_of_an_ideal_solar_cell_0.5_μm_thick_by_direct_absorption_percent": 29.3}, "structure": {"cell": {"a": 8.323, "c": 10.508}, "sites": [["Cs", "3a", 0, 0, 0], ["Ge", "3a", 0, 0, 0.4681], ["I", "9b", 0.1657, 0.8343, 0.3367]], "relaxed_in": "r²SCAN+rVV10", "starting_structure": "a measured one from the Crystallography Open Database"}, "ground_state": {"method": "r²SCAN+rVV10", "program": "dft", "energy_above_hull_meV_per_atom": 0, "magnetic_order": "none"}, "notes_on_the_results": {"notes": ["Every transition is moved up by 0.26 eV, which makes the least direct gap 1.09 eV, as in HSE06. That is also its band gap.", "The transition across r²SCAN+rVV10's least direct gap, at the zone-boundary point k = (0, 0, 1.5), is allowed: its Kane energy 2|p|²/m is 3.33 eV, as a mean over polarisations (0.00 across c and 10 along c).", "Some polarisation reaches 1 per μm at 1.10 eV, and at 1.37 eV all of them do, a spread of 0.27 eV. By axis, it is first reached at 1.37 eV across c and 1.10 eV along c.", "Up to 8 eV, the mean ε₂, smoothed, has peaks of 7.9 at 3.1 eV, 4.5 at 4.1 eV and 5.6 at 7.0 eV.", "Light of 589 nm lies above the direct gap, so the index there is the real part of a complex one, which we haven't tested and which can change fast with the wavelength. The mean index doesn't rise from 656 nm to 486, where it is 3.08 and 2.93, so it has no Abbe number.", "Sunlight (AM1.5G) offers 44.5 mA/cm² above the band gap of 1.09 eV, of which a film 500 nm thick on a mirror, with no reflection at its front, absorbs 40.2. With only the radiative loss of a perfect absorber with that gap, a film's efficiency would be 29.3%.", "Spin–orbit coupling, which is left out, narrows the least direct gap by 0.11 eV, and may move the onsets by as much.", "The remaining notes are on the crystal's structure and ground state.", "At its size, the gap in r²SCAN+rVV10 is typically 20 to 40% too narrow, by our tests, and can be under half the real one."]}, "run_times": {"this_property": ["HSE06 single point with band energies (5 atoms, 80 k-points, bands at 1 k-point): 18 s on 16 vCPUs (AMD EPYC).", "r²SCAN+rVV10 single point with independent-particle optics, 2 runs (5 atoms, 175 k-points): 23 s (1 k-point for the optics, 10 empty bands) and 2.6 min (36 empty bands) on 4 vCPUs (AMD EPYC).", "Together these used 17 vCPU-minutes."]}}